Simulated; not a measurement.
{"subject": "InGaZnO₄ with Y on 6.25% of the Zn sites (7.7×10²⁰ cm⁻³)", "series": ["Dopants on 6.25% of the Zn sites of InGaZnO₄ (7.7×10²⁰ cm⁻³)", "Y on Zn in InGaZnO₄"], "host": {"name": "InGaZnO₄", "space_group": "R3m", "conventional_vectors_ang": {"a": [-1.655, 2.867, 0.0], "b": [3.311, 0.0, 0.0], "c": [0.0, 0.0, -25.765]}, "about": "Its lattice was relaxed beforehand in our DFT code, with r²SCAN. It's a crystal with its Ga and Zn in separate layers. Real IGZO has those mixed, and in transistors is mostly amorphous.", "conduction_edge_at": "Γ", "valence_edge_at": "0.33 of the way from Γ to Z"}, "cell": {"about": "One neutral dopant in a periodic cell with the undoped lattice, so the dopants form an ordered array, all of them substitutional, with no pairs, clusters or compensating defects. It doesn't show whether so much can be dissolved, or how much of it would be active in a real sample. In particular, one neutral dopant can't form a negative DX centre by taking another's electron.", "formula": "Zn15In16Ga16O64Y", "nearest_dopants_apart_ang": 11.5, "vectors_ang": [[-6.621, 3.823, 8.588], [6.621, 3.823, 8.588], [0.0, 7.646, -8.588]]}, "structure": {"method": "r²SCAN in VASP 6.6.1 (our patched build), on a k-mesh of 3×3×3, through Γ, with our own optimiser. PBEsol first relaxed 6 starts with no symmetry in a cell of 63 atoms: the dopant on its site, with its neighbours moved out or in, with a bond broken in either of two ways, and shaken. r²SCAN then relaxed the lowest few there, each with the symmetry that it nearly had, and the best once more with no symmetry and a bond stretched. The lowest, and up to three others that might be lower at this concentration, were then relaxed in this cell. A form with less symmetry is taken only if it's lower by about 0.03 eV. In r²SCAN, a dopant whose valence differs from the replaced atom's began with a moment, and unless one is given lost it, or was lower without it. A hybrid's own relaxation, which wasn't run, might trap a carrier that this leaves free.", "site": "Zn site, beside 4 O", "point_group": "3m", "keeps_the_site's_symmetry": true, "dopant's_move_ang": 0.01, "bonds_ang": ["O 2.123", "O 2.140", "O 2.140", "O 2.140"], "the_replaced_atom's_bonds_ang": ["O 1.969", "O 1.993", "O 1.993", "O 1.993"], "atoms_near_the_dopant_ang": ["Y 0.000 0.000 0.000", "O 0.000 0.000 -2.123", "O 1.783 -1.030 0.581", "O -1.783 -1.030 0.581", "O 0.000 2.059 0.581", "O 0.000 0.000 2.400", "Ga 1.695 -0.979 2.582", "Ga -1.695 -0.979 2.582", "Ga 0.000 1.957 2.582", "Zn -3.393 0.000 -0.026", "Zn 3.393 0.000 -0.026", "Zn 1.697 2.939 -0.026", "Zn -1.697 -2.939 -0.026", "Zn -1.697 2.939 -0.026", "Zn 1.697 -2.939 -0.026", "In 1.676 -0.968 -3.137", "In -1.676 -0.968 -3.137", "In 0.000 1.935 -3.137", "O 1.637 2.847 -1.985", "O -1.647 -2.841 -1.985", "O -1.638 2.847 -1.985", "O -3.284 -0.005 -1.985", "O 1.647 -2.841 -1.985", "O 3.284 -0.005 -1.985", "O 0.000 -3.807 0.549", "O 3.297 1.903 0.549", "O -3.297 1.903 0.549", "O -1.660 -2.877 2.524", "O 1.662 2.877 2.524", "O -3.322 0.001 2.524", "O -1.662 2.877 2.524", "O 1.660 -2.877 2.524", "O 3.322 0.001 2.524"]}, "lattice_strain": {"method": "r²SCAN in VASP 6.6.1 (our patched build): the doped cell's stress, less the undoped cell's and corrected for the plane waves' cutoff and the forces left on its atoms, over the host's stiffness. This is the strain that would free the cell, to first order, averaged over the dopant's orientations. It includes the free carriers' own effect. The bands below are at the undoped lattice, and the gap's further change is the undoped host's under this strain, in r²SCAN.", "known_error": "Against measured lattices, for 17 dopants in Si, Ge, diamond, GaAs, GaSb and two oxides, the median error in the strain over the dopants' density was 0.25 Å³, or 9%, with every sign right, which passed our check. In those oxides, Nb's in SrTiO₃ was 1% too large, and Sn's in In₂O₃ 37% too small. It has no layered host.", "mean_linear_strain_percent": 0.36, "by_axis_percent": {"across c": 0.237, "along c": 0.607}, "linear_strain_over_the_dopants'_density_ang3": 4.7, "gap's_further_change_eV": -0.048}, "bands": {"method": "Each method is a self-consistent run in VASP 6.6.1 (our patched build) on the structure above, with a Gaussian smearing of 0.08 eV and no spin–orbit coupling. Our own script unfolds its orbitals by projecting them on the host's Bloch states. A doped cell's band edge is where most of the weight of the host's edge state has gone, so the dopant's own states may lie in the gap beyond it. Where the dopant splits degenerate states, an edge or valley is the mean of those that fold onto one k-point of the cell. Changes are from the same cell with no dopant, and an edge's own shift is against the mean potential at the cores of the host's atoms beyond the dopant's neighbours. A share on an atom is that of the weight within all the atoms' spheres. Carriers count as free where over half of their orbital (or 35%, if that gives a whole number of them) lies on the host's few states nearest the edge, or nearly all on its nearest dozen, and the edge itself holds some. Two filled orbitals that share one such state evenly count as one. The plane waves reach 430 eV, with the PAW files Ga_d_GW, In_d_GW, O_GW, Y_sv and Zn_GW. The undoped host's Fermi surface for that many carriers comes from fine k-meshes of its primitive cell, in the same method, at 0 K, and gives the rigid bands' values. The unfolded band's shift and slope at one pair of k-points then give the values with the dopant, and those with the same carriers in a uniform background in its place. Those points lie away from the array's Bragg planes, on HSE06's surface for the nearest of 0.5, 1, 2 or 3 carriers in the cell. An ordered array also slows an orbital just by mixing in the host's states that it folds nearby, as a random alloy wouldn't. So the slope is divided by that which the same mixture of up to 14 of the nearest would have in the rigid bands. The Fermi level and the edges keep the array's repulsion between those states, except among nearly level ones, whose mean is taken. The optical mass is ne²/ε₀ωp², with ωp unscreened, so a measured plasma edge lies lower by about √ε∞. It has no enhancement by phonons. None of these functionals has the carriers' dynamical screening, which narrows a real doped crystal's gap, and only the hybrid has part of their exchange. The absorption edge is the lowest vertical transition that the carriers don't block, whether or not it's allowed, with no excitons or band tails. The band that holds no carriers is taken to shift as its edge does. The array folds host states near the conduction edge onto each other, and the dopant's self-consistent potential mixes them. The scattering potential is the root-mean-square matrix element between those that first become nearly level, about 1.09 eV from the edge and 0.60 Å⁻¹ apart, times the cell's volume. Where a second band is nearly level at the same wavevector, the mean includes the element with it too, which may be zero by symmetry. In the Born approximation the rate of scattering between them goes as its square. It isn't a mobility, and says nothing of scattering between other states. It's left out where the dopant mixes them strongly with further levels.", "known_error": "The masses missed our check against measured plasma energies: for 10 pairs of host and dopant, HSE06's median error was 32%, and the meta-GGAs' 19 to 34%. In HSE06, Mo in In₂O₃ got no mass, and counts as a miss. P in Ge was within 1%, Sn in In₂O₃ about 10% too light, C in GaAs 45% too heavy, and Nb in SrTiO₃ 65% too light. Two labs' masses for Al in ZnO themselves differ by a factor of 1.8. The rise of the absorption edge, or of the Fermi level over the valence edge, missed our check: for 10 donors in oxides and GaN, HSE06's was always above the measured one, by a median of 0.24 eV, or 82%, and the meta-GGAs' by 0.23 to 0.29 eV. It had the right order in 39 of the 41 pairs of one lab's samples that differ by over 0.05 eV. The gap's narrowing by carriers missed our check: for Si in β-Ga₂O₃ and Zn in GaAs, HSE06 gave only about 12% of that inferred from measurements, and the meta-GGAs about 5%. In our tests on F in ZnO and Al in Si, a cutoff of 620 eV with finer grids moved the meta-GGAs' change of gap, Fermi level and mass by at most 1%. For Al in 54 atoms of Si, a finer k-mesh moved HSE06's by 3%, 1% and under 1%. The array's shape matters. For 147 dopants in two shapes of cell, scaled to one concentration, r²SCAN's change of gap differed by a median of 0.012 eV (28% of it), and for one in ten by over 0.04 eV, or more than its own size. Between two shapes of cell, for 120 donors and acceptors in r²SCAN, the dopant's effect on the Fermi level differed by a median of 0.006 eV (2% of its depth), and for one in ten by over 0.04 eV (9%). Its effect on the mass differed by under 4% of the mass for nine in ten.", "r²SCAN, a meta-GGA": {"k_mesh": "3×3×3, through Γ", "spin": "It was run without spin.", "outcome": "Each dopant gives 1 free electron to the host's conduction band, or 7.7×10²⁰ cm⁻³.", "undoped_gap_eV": 1.746, "gap_change_eV": 0.084, "conduction_edge": {"shift_eV": 0.005, "weight_kept_percent": 98, "on_the_dopant_percent": 0.7}, "valence_edge": {"shift_eV": -0.079, "weight_kept_percent": 86, "on_the_dopant_percent": 0.3}, "free_electrons": {"with_the_dopant": {"fermi_level_above_the_conduction_edge_eV": 0.983, "fermi_level_above_the_valence_edge_eV": 2.813, "absorption_edge's_rise_eV": 1.069, "optical_mass_in_electron_masses": 0.394, "unscreened_plasma_energy_eV": 1.64}, "undoped_in_a_uniform_background": {"gap_change_eV": -0.001, "fermi_level_above_the_conduction_edge_eV": 1.003, "absorption_edge's_rise_eV": 1.003, "optical_mass_in_electron_masses": 0.389, "unscreened_plasma_energy_eV": 1.65}, "undoped_with_rigid_bands": {"fermi_level_above_the_conduction_edge_eV": 1.0, "absorption_edge's_rise_eV": 1.001, "optical_mass_in_electron_masses": 0.39, "optical_mass_by_axis": {"across c": 0.388, "along c": 0.394}, "unscreened_plasma_energy_eV": 1.65, "states_at_the_fermi_level_per_eV_cm3": 1.5e+21}}, "band_at_the_fermi_surface": {"slope_over_the_undoped_band's": 0.99, "with_only_the_seven_nearest_put_down_to_the_array": 0.99, "with_the_array's_own_slowing": 0.99, "weight_kept_percent": 98, "on_the_dopant_percent": 0.6, "mostly_in_its_shell": "s", "on_the_replaced_atom_when_undoped_percent": 0.5}, "scattering_potential_for_electrons_eV_ang3": 9.0}, "LAK, a meta-GGA made for gaps and bonding": {"k_mesh": "3×3×3, through Γ", "spin": "It was run without spin.", "outcome": "Each dopant gives 1 free electron to the host's conduction band, or 7.7×10²⁰ cm⁻³.", "undoped_gap_eV": 1.978, "gap_change_eV": 0.092, "conduction_edge": {"shift_eV": 0.013, "weight_kept_percent": 98, "on_the_dopant_percent": 0.8}, "valence_edge": {"shift_eV": -0.08, "weight_kept_percent": 87, "on_the_dopant_percent": 0.3}, "free_electrons": {"with_the_dopant": {"fermi_level_above_the_conduction_edge_eV": 0.954, "fermi_level_above_the_valence_edge_eV": 3.024, "absorption_edge's_rise_eV": 1.048, "optical_mass_in_electron_masses": 0.397, "unscreened_plasma_energy_eV": 1.63}, "undoped_in_a_uniform_background": {"gap_change_eV": 0.01, "fermi_level_above_the_conduction_edge_eV": 0.973, "absorption_edge's_rise_eV": 0.984, "optical_mass_in_electron_masses": 0.393, "unscreened_plasma_energy_eV": 1.64}, "undoped_with_rigid_bands": {"fermi_level_above_the_conduction_edge_eV": 0.971, "absorption_edge's_rise_eV": 0.973, "optical_mass_in_electron_masses": 0.393, "optical_mass_by_axis": {"across c": 0.39, "along c": 0.399}, "unscreened_plasma_energy_eV": 1.64, "states_at_the_fermi_level_per_eV_cm3": 1.5e+21}}, "band_at_the_fermi_surface": {"slope_over_the_undoped_band's": 0.99, "with_only_the_seven_nearest_put_down_to_the_array": 0.99, "with_the_array's_own_slowing": 0.99, "weight_kept_percent": 98, "on_the_dopant_percent": 0.7, "mostly_in_its_shell": "s", "on_the_replaced_atom_when_undoped_percent": 0.5}, "scattering_potential_for_electrons_eV_ang3": 8.0}, "no_result": {"TASK": "The electrons didn't stay self-consistent in TASK once further k-points were added.", "HSE06": "It wasn't run in this cell."}, "agreement": "The methods agree on the number of free carriers. At the undoped lattice the gap widens in r²SCAN and LAK. Against the rigid bands', the optical mass changes by no more than 8% in r²SCAN and LAK."}, "run_times": ["PBEsol relaxation of a doped cell in VASP, 6 runs (63 atoms): 246 to 413 s each on 8 vCPUs (AMD EPYC, Intel Xeon).", "r²SCAN relaxation of a doped cell in VASP, 3 runs (63 to 112 atoms): 2,662 to 4,019 s each on 32 vCPUs (AMD EPYC, Intel Xeon).", "r²SCAN bands of the doped cell in VASP (112 atoms): 1,622 s on 32 vCPUs (AMD EPYC).", "r²SCAN bands of the undoped cell in VASP (112 atoms): 1,329 s on 32 vCPUs (Intel Xeon).", "r²SCAN bands of the undoped cell with carriers in a uniform background in VASP (112 atoms): 1,928 s on 32 vCPUs (AMD EPYC).", "the doped cell's bands in VASP, with no result, 2 runs: 12,086 to 12,177 s each on 32 vCPUs (AMD EPYC, Intel Xeon).", "LAK bands of the doped cell in VASP (112 atoms): 1,595 s on 32 vCPUs (AMD EPYC).", "LAK bands of the undoped cell in VASP (112 atoms): 1,080 s on 32 vCPUs (Intel Xeon).", "LAK bands of the undoped cell with carriers in a uniform background in VASP (112 atoms): 1,717 s on 32 vCPUs (AMD EPYC).", "r²SCAN stress of the doped cell in VASP (112 atoms): 2,064 s on 32 vCPUs (Intel Xeon).", "r²SCAN stress of the undoped cell in VASP (112 atoms): 1,818 s on 32 vCPUs (AMD EPYC)."]}